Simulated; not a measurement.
{"formula": "CaFeSn3", "space_group": "I4mm", "property": "Bader charges", "method": {"name": "r²SCAN, with Bader's analysis of the density", "program": "our DFT code", "known_error": "In our tests on over 100 crystals, our DFT code's and VASP's mean charges of an element differed by 0.01 e in the median, and by about 0.3 e at most, in perchlorates, where our DFT code's match a calculation with all the electrons."}, "notes": ["Sites are numbered by element in the order of the structure's list, and are given only where an element's atoms differ by 0.05 e or more.", "A Bader charge is not an oxidation state: in a salt it's usually smaller, and in an alloy it also counts how the atoms share the space.", "Our own script averages the atoms' charges, and gives any maximum of the density on a bond between two like atoms of a non-metal or metalloid to those atoms.", "Electrons between the atoms, as in an electride, count as an atom's unless the density has a maximum there.", "The values leave out spin–orbit coupling.", "The remaining notes are on the crystal's structure and ground state.", "r²SCAN puts the magnetic metals Cr, Fe and Co too low in energy beside many of their compounds, so one that has been made can seem unstable, most of all where that element is among its competing phases. r²SCAN puts grey tin, the reference for Sn, about 0.1 eV per atom too far below white tin, the metal (against the real difference in Mehl et al., arXiv:2010.07168). So a metal's formation energy can be about 0.1 eV too high for each Sn atom, as our fit to measured intermetallics also finds, with a wide scatter. That changes its energy above the hull only where elemental Sn is a competing phase.", "r²SCAN can give a metal moments that are too large, or that the real one lacks, and can choose the wrong order."], "structure": {"cell": {"a": 4.782, "c": 10.851}, "sites": [["Ca", "2a", 0, 0, 0], ["Fe", "2a", 0, 0, 0.3224], ["Sn", "2a", 0, 0, 0.551], ["Sn", "4b", 0, 0.5, 0.2417]], "relaxed_in": "r²SCAN", "starting_structure": "a guess, made by putting other elements into a known structure and scaling its cell"}, "values": {"mean_charges_e": {"Ca": 1.42, "Fe": -0.23, "Sn": -0.39}, "charges_of_unlike_sites_e": {"Sn1": -0.67, "Sn2": -0.26}, "mean_basin_volumes_Å3": {"Ca": 16.0, "Fe": 17.1, "Sn": 30.3}}, "ground_state": {"method": "r²SCAN", "program": "our DFT code", "energy_above_hull_meV_per_atom": 213, "magnetic_order": "ferromagnetic"}, "run_times": {"this_property": ["Our DFT code, r²SCAN single point with Bader charges (5 atoms, 864 k-points, spin-polarised): 93 s on 4 vCPUs (AMD EPYC)."]}}